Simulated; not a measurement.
{"formula": "HfCo2Si2", "space_group": "I4/mmm", "property": "phonon spectrum", "method": {"name": "harmonic phonons by finite displacements in r²SCAN", "program": "The DFT code for the forces and phonopy 4.13 for the interpolation, with our own scripts for the force constants and sums", "known_error": "In our tests on crystals that r²SCAN makes metals without moments, the entropy at 298 K was typically 2% from the measured one and at worst 13% too low (13 crystals), the highest optical frequency at Γ, without any longitudinal shift, typically 4% and at worst 14% (14), and the zone's boundary wasn't tested."}, "notes": ["The force constants are from frozen waves at 13 distinct wavevectors, on a superlattice that is at least 14 Å across.", "The electrons are smeared by 0.15 eV, which weakens any anomaly that comes from the Fermi surface.", "The sums over the modes are given whether or not the crystal survives to each temperature, and leave out anharmonicity, thermal expansion and the electrons' part.", "The k-points can move a metal's low modes far: in our tests a denser mesh raised one by half in one metal, and made a large imaginary one real in another.", "An instability that the Fermi surface causes between the calculated wavevectors could be missed, as could a weak one to a uniform strain.", "The Debye temperature is that of a Debye spectrum with the same mean frequency, and can lie far from the usual one, which rests on the sound waves.", "The dispersion's lines are in the reciprocal axes of the conventional cell, and run from Γ up to the wave that doubles the primitive cell. A point with * is interpolated, which is least sure for the lowest branches, and can make a real mode imaginary.", "Wavevectors q are in the reciprocal axes of the conventional cell.", "The values leave out spin–orbit coupling."], "values": {"has_imaginary_modes": false, "highest_frequency_cm-1": 534, "optical_frequencies_at_gamma_cm-1": [142, 142, 146, 238, 260, 260, 387, 421, 421, 432, 432, 534], "frequencies_at_zone_boundary_cm-1": {"q = (1/2, 0, 1/2)": [90, 113, 114, 151, 197, 199, 205, 254, 279, 387, 415, 415, 420, 424, 495], "q = (0, 0, 1)": [91, 91, 100, 127, 127, 208, 256, 262, 262, 371, 412, 412, 434, 434, 503], "q = (1/2, 1/2, 0)": [102, 103, 105, 155, 183, 207, 253, 256, 289, 412, 412, 417, 419, 420, 502]}, "dispersion_cm-1": {"(ζ, 0, 0)": {"ζ = 0": [0, 0, 0, 142, 142, 146, 238, 260, 260, 387, 421, 421, 432, 432, 534], "ζ = 1/4*": [79, 82, 103, 139, 156, 177, 232, 245, 267, 388, 420, 424, 425, 429, 509], "ζ = 1/2": [94, 112, 114, 169, 180, 198, 207, 257, 279, 388, 412, 416, 421, 423, 493], "ζ = 3/4*": [88, 103, 104, 157, 174, 188, 242, 247, 285, 367, 414, 422, 424, 430, 500], "ζ = 1": [91, 91, 100, 127, 127, 208, 256, 262, 262, 371, 412, 412, 434, 434, 503]}, "(ζ, ζ, 0)": {"ζ = 0": [0, 0, 0, 142, 142, 146, 238, 260, 260, 387, 421, 421, 432, 432, 534], "ζ = 1/8*": [51, 58, 89, 141, 147, 163, 232, 256, 263, 386, 421, 424, 427, 432, 521], "ζ = 1/4": [87, 95, 114, 142, 162, 221, 226, 240, 271, 390, 416, 421, 425, 430, 506], "ζ = 3/8*": [101, 102, 108, 161, 167, 220, 242, 267, 271, 400, 414, 419, 422, 423, 502], "ζ = 1/2": [102, 103, 105, 155, 183, 207, 253, 256, 289, 412, 412, 417, 419, 420, 502]}, "(0, 0, ζ)": {"ζ = 0": [0, 0, 0, 142, 142, 146, 238, 260, 260, 387, 421, 421, 432, 432, 534], "ζ = 1/4*": [33, 33, 52, 140, 140, 148, 239, 259, 259, 385, 419, 419, 433, 433, 528], "ζ = 1/2": [62, 62, 88, 135, 135, 163, 245, 259, 259, 380, 416, 416, 434, 434, 515], "ζ = 3/4*": [83, 83, 98, 129, 129, 193, 253, 261, 261, 374, 413, 413, 434, 434, 506], "ζ = 1": [91, 91, 100, 127, 127, 208, 256, 262, 262, 371, 412, 412, 434, 434, 503]}}, "density_of_states": {"bin_width_cm-1": 40, "percent_of_modes": [0, 2, 18, 7, 9, 8, 14, 2, 0, 6, 27, 0, 6, 0]}, "mean_frequency_cm-1": 277, "mean_frequency_by_element_cm-1": {"Hf": 105, "Co": 256, "Si": 384}, "debye_temperature_of_the_mean_frequency_K": 531, "widest_gap_cm-1": 77, "branch_groups": [{"branches": 3, "range_cm-1": [0, 115], "kinetic_energy_percent": {"Hf": 92}}, {"branches": 6, "range_cm-1": [127, 290], "kinetic_energy_percent": {"Co": 77, "Si": 19}}, {"branches": 5, "range_cm-1": [367, 434], "kinetic_energy_percent": {"Si": 77, "Co": 23}}, {"branches": 1, "range_cm-1": [493, 534], "kinetic_energy_percent": {"Si": 93}}], "zero_point_energy_meV_per_atom": 51.5, "vibrational_free_energy_meV_per_atom": {"50 K": 51, "100 K": 49, "200 K": 38, "298 K": 18, "600 K": -83, "1000 K": -274}, "vibrational_entropy_J_per_K_mol_atoms": {"50 K": 1.5, "100 K": 6.1, "200 K": 15.8, "298 K": 23.5, "600 K": 39.4, "1000 K": 51.8}, "isochoric_heat_capacity_J_per_K_mol_atoms": {"50 K": 3.8, "100 K": 9.9, "200 K": 17.7, "298 K": 21.1, "600 K": 23.9, "1000 K": 24.5}, "isochoric_specific_heat_at_298_K_J_per_g_K": 0.299, "mean_on_site_force_constant_N_per_m": {"Hf": 127, "Co": 258, "Si": 261}, "rms_displacement_along_one_axis_at_298_K_Å": {"Hf": 0.065, "Co": 0.057, "Si": 0.06}, "rms_displacement_along_one_axis_at_0_K_Å": {"Hf": 0.031, "Co": 0.036, "Si": 0.042}, "rms_displacement_by_axis_at_298_K_Å": {"Hf": {"c": 0.07, "perpendicular to c": 0.063}, "Co": {"c": 0.064, "perpendicular to c": 0.053}, "Si": {"c": 0.058, "perpendicular to c": 0.061}}}, "structure": {"cell": {"a": 3.7, "c": 9.545}, "sites": [["Hf", "2a", 0, 0, 0], ["Co", "4d", 0, 0.5, 0.25], ["Si", "4e", 0, 0, 0.3782]], "relaxed_in": "r²SCAN", "starting_structure": "a calculated one from the Materials Project"}, "ground_state": {"method": "r²SCAN", "program": "dft", "energy_above_hull_meV_per_atom": 0, "magnetic_order": "none"}, "notes_on_the_results": {"notes": ["The zone's boundary is listed only where a wave doubles the cell. The softest mode there has 98% of its kinetic energy on Hf, and moves the atoms mostly along c. Hf moves furthest."]}, "run_times": {"this_property": ["r²SCAN single point (5 atoms, 2,048 k-points): 12 s on 4 vCPUs (AMD EPYC).", "r²SCAN single point, 53 runs: from 15 s (5 atoms, 2,048 k-points) to 3.2 min (20 atoms, 512 k-points) on 16 vCPUs (AMD EPYC), summing to 67 min.", "phonopy, phonon spectrum and thermal properties from given force constants (5 atoms): 2 s on 4 vCPUs (AMD EPYC).", "phonopy, phonon density of states from given force constants (5 atoms): 2 s on 4 vCPUs (AMD EPYC).", "phonopy, phonon dispersion from given force constants (5 atoms): 2 s on 4 vCPUs (AMD EPYC).", "Together these used 18 vCPU-hours."]}}